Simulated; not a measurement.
{"material": "amorphous Sn₆₉In₁₉Ga₁₂ oxide", "family": "amorphous oxide semiconductors", "design": {"base": "Sn", "second": "Ga", "second_percent": 12, "third": "In", "third_percent": 19, "fourth": null, "fourth_percent": 0}, "nominal_atomic_percent": {"Ga": 4.22, "In": 6.68, "O": 64.85, "Sn": 24.25}, "method": "One cell of this glass, which learned potentials quenched from the melt and DFT then relaxed. One cell's values scatter about the glass's. Springs kept the hot anions from pairing. So fast a quench leaves more disorder than a real glass has, and the composition may really crystallise or unmix. VASP then calculated the cells in r²SCAN+rVV10 at one k-point, without spin. A cell counts as relaxed if no force is over 0.15 eV/Å. A learned potential proposes how the ions follow a strain or a field, and directions in which it slides are pinned. That can leave one cell's modulus a fifth too high. The moduli are Voigt's averages, an upper bound. Neighbours are counted within 1.32 times the cation's usual distance to its three nearest anions, and their means are over the cations. The mean bond length averages each kind of bond's median. The formation energy is from the elements' crystals and molecules, whose runs had their own cutoff and k-meshes, with no correction. The electrons' responses are plain r²SCAN's. The spectrum is of independent electrons on a finer mesh, with the empty bands raised by HSE06's shift. Tauc's line is fitted where α is 30,000 to 200,000 per cm, and no gap is given where it ends well below the cells' lowest transitions. The index is at 633 nm, from ε∞ in a finite field, with that spectrum's dispersion.", "check_against_measurements": {"summary": "Against measurements on dense films and bulk glasses of oxides and oxynitrides, this method's mean error, and its root-mean-square error in a change, were: density 1% low and 5% (45 cases); Young's modulus 18% low and 21% (29 cases); index 1% high and 3% (34 cases); dielectric constant κ 3% low and 37% (76 cases); Tauc gap 13% low and 23% (31 cases, and 1 with no value). Over amorphous materials of all sorts, they were 1% high and 2% for 50 bond lengths, and 1% high and 13% for 53 coordination numbers. No formation energy or thermal conductivity was compared.", "properties": {"density": {"bar": "met", "least_change_taken_as_resolved": "12%"}, "Young's modulus": {"bar": "missed, with an error in a change of 21% (23% among films), against a bar of 11% and 64% for predicting no change", "least_change_taken_as_resolved": "26%"}, "refractive index": {"bar": "missed, with an error in a change of 4.1% among films, against a bar of 3.5% and 19% for predicting no change", "least_change_taken_as_resolved": "7%"}, "dielectric constant κ": {"bar": "missed, with an error in a change of 37% (45% among films), against a bar of 15% and 90% for predicting no change", "least_change_taken_as_resolved": "57%"}, "mean bond length": {"bar": "missed, with an error in a change of 2.7% among films, against a bar of 2% and 22% for predicting no change", "least_change_taken_as_resolved": "4%"}, "mean coordination number": {"bar": "missed, with an error in a change of 13% (15% among films), against a bar of 10% and 69% for predicting no change", "least_change_taken_as_resolved": "17%"}}}, "atoms_in_the_cell": {"Ga": 4, "In": 6, "O": 65, "Sn": 25}, "density_g_per_cm3": 6.367, "youngs_modulus_gpa": 119.615, "mean_coordination": 5.657, "mean_bond_length_angstrom": 2.059, "formation_energy_ev_per_atom": -1.754, "bulk_modulus_gpa": 104.991, "shear_modulus_gpa": 45.651, "failures": [], "structure_from_the_learned_potential": {"cubic_cell_side_angstrom": 10.941, "positions_angstrom": {"Ga": [[7.281, 1.423, 7.648], [9.274, 5.421, 4.231], [6.022, 2.752, 1.072], [8.069, 3.442, 9.571]], "In": [[3.281, 4.098, 0.74], [1.849, 5.549, 4.312], [10.654, 3.427, 6.633], [8.097, 7.156, 6.393], [5.705, 6.261, 9.473], [5.167, 8.564, 1.041]], "O": [[1.424, 7.583, 8.578], [4.128, 10.262, 3.897], [1.392, 4.502, 10.874], [9.81, 6.806, 7.737], [6.652, 3.714, 3.91], [0.751, 10.365, 6.624], [9.905, 3.839, 3.491], [6.514, 7.114, 0.285], [2.522, 10.257, 9.472], [5.272, 2.116, 10.437], [5.981, 0.146, 7.522], [5.145, 9.85, 10.146], [0.231, 6.421, 3.155], [7.706, 1.605, 9.588], [8.048, 5.133, 5.75], [8.362, 1.463, 2.831], [5.134, 4.32, 1.639], [10.897, 5.21, 5.562], [6.71, 9.348, 2.297], [5.6, 5.568, 7.431], [0.439, 1.448, 9.25], [10.619, 9.771, 9.555], [9.527, 3.611, 8.364], [9.73, 2.643, 10.691], [9.117, 0.907, 7.635], [4.436, 3.184, 6.693], [9.111, 7.247, 4.583], [5.039, 5.414, 4.898], [3.133, 1.975, 1.093], [3.232, 1.726, 9.003], [8.03, 9.912, 9.487], [2.073, 0.932, 4.05], [9.38, 7.554, 10.642], [2.424, 5.341, 2.235], [5.112, 7.384, 2.903], [4.536, 1.981, 4.231], [3.807, 8.359, 5.299], [7.042, 10.651, 4.42], [6.264, 7.905, 5.696], [0.939, 7.883, 5.602], [3.191, 0.176, 6.461], [1.384, 9.301, 3.431], [7.156, 2.198, 5.899], [2.652, 5.918, 6.223], [3.931, 7.288, 10.799], [7.635, 3.531, 0.873], [9.931, 5.082, 0.905], [1.168, 7.841, 0.57], [5.75, 1.302, 2.144], [9.775, 10.166, 4.247], [6.623, 3.25, 8.108], [9.588, 8.631, 2.257], [4.545, 8.006, 8.169], [7.224, 7.691, 8.382], [4.248, 4.663, 9.814], [1.532, 2.24, 6.849], [0.166, 2.044, 1.925], [3.723, 10.324, 1.242], [1.957, 3.459, 4.459], [10.237, 1.794, 5.33], [7.842, 5.836, 2.605], [0.974, 4.596, 8.049], [8.909, 9.18, 6.867], [9.5, 10.78, 0.822], [7.61, 5.201, 9.84]], "Sn": [[0.254, 3.508, 9.568], [6.255, 9.465, 8.536], [9.356, 3.004, 1.726], [3.731, 0.839, 2.684], [6.621, 1.678, 4.014], [5.907, 5.494, 3.084], [9.222, 8.417, 8.771], [5.665, 9.022, 4.143], [3.107, 2.114, 5.605], [2.942, 8.299, 9.48], [0.787, 5.987, 1.25], [0.789, 6.448, 7.099], [0.493, 2.239, 3.8], [3.909, 0.544, 10.553], [2.362, 9.736, 5.105], [1.784, 0.565, 7.976], [8.204, 6.117, 0.604], [6.317, 4.108, 6.031], [4.675, 3.115, 8.69], [9.807, 10.811, 6.112], [8.412, 10.358, 2.678], [10.52, 9.028, 0.534], [4.491, 6.846, 6.339], [10.711, 8.275, 3.972], [9.429, 0.595, 9.773]]}}, "structure_relaxed_by_dft": {"cubic_cell_side_angstrom": 10.908, "positions_angstrom": {"Ga": [[7.25, 1.423, 7.645], [9.241, 5.415, 4.204], [6.014, 2.728, 1.066], [8.041, 3.447, 9.555]], "In": [[3.277, 4.089, 0.733], [1.862, 5.518, 4.288], [10.599, 3.414, 6.597], [8.06, 7.117, 6.388], [5.69, 6.251, 9.453], [5.136, 8.546, 1.062]], "O": [[1.384, 7.587, 8.528], [4.132, 10.222, 3.882], [1.396, 4.497, 10.829], [9.775, 6.77, 7.716], [6.632, 3.697, 3.889], [0.729, 10.338, 6.589], [9.894, 3.826, 3.472], [6.503, 7.127, 0.295], [2.523, 10.21, 9.449], [5.254, 2.102, 10.395], [5.939, 0.146, 7.511], [5.165, 9.849, 10.156], [0.234, 6.401, 3.132], [7.676, 1.597, 9.586], [8.021, 5.104, 5.725], [8.334, 1.463, 2.806], [5.123, 4.308, 1.626], [10.866, 5.193, 5.529], [6.7, 9.33, 2.289], [5.593, 5.555, 7.407], [0.445, 1.436, 9.234], [10.611, 9.748, 9.516], [9.491, 3.604, 8.332], [9.711, 2.646, 10.658], [9.091, 0.915, 7.615], [4.412, 3.172, 6.669], [9.071, 7.246, 4.576], [5.005, 5.397, 4.882], [3.118, 1.972, 1.09], [3.205, 1.72, 8.972], [8.019, 9.889, 9.459], [2.053, 0.89, 4.036], [9.384, 7.538, 10.609], [2.439, 5.34, 2.226], [5.11, 7.364, 2.91], [4.513, 1.981, 4.205], [3.779, 8.335, 5.292], [7.046, 10.612, 4.433], [6.237, 7.882, 5.697], [0.928, 7.873, 5.585], [3.18, 0.164, 6.444], [1.402, 9.242, 3.381], [7.121, 2.183, 5.885], [2.637, 5.894, 6.206], [3.916, 7.239, 10.799], [7.617, 3.536, 0.874], [9.911, 5.078, 0.9], [1.203, 7.823, 0.52], [5.73, 1.265, 2.132], [9.773, 10.149, 4.203], [6.597, 3.251, 8.092], [9.559, 8.584, 2.228], [4.496, 7.984, 8.175], [7.201, 7.665, 8.374], [4.225, 4.659, 9.775], [1.51, 2.227, 6.823], [0.187, 2.027, 1.898], [3.66, 10.275, 1.239], [1.955, 3.432, 4.421], [10.186, 1.779, 5.3], [7.828, 5.831, 2.614], [0.986, 4.583, 8.023], [8.872, 9.152, 6.842], [9.486, 10.76, 0.825], [7.587, 5.208, 9.822]], "Sn": [[0.261, 3.493, 9.526], [6.231, 9.436, 8.531], [9.34, 3.0, 1.717], [3.706, 0.826, 2.672], [6.598, 1.665, 4.003], [5.888, 5.471, 3.075], [9.211, 8.392, 8.74], [5.668, 8.997, 4.142], [3.089, 2.099, 5.586], [2.883, 8.236, 9.503], [0.8, 5.978, 1.237], [0.779, 6.419, 7.067], [0.487, 2.208, 3.779], [3.888, 0.537, 10.521], [2.339, 9.7, 5.079], [1.77, 0.544, 7.951], [8.188, 6.127, 0.615], [6.288, 4.091, 6.016], [4.65, 3.103, 8.663], [9.749, 10.781, 6.078], [8.401, 10.331, 2.652], [10.519, 9.02, 0.531], [4.463, 6.829, 6.335], [10.681, 8.246, 3.949], [9.407, 0.6, 9.745]]}}, "run_times": ["melt and quench on the learned potential PET-MAD-S 1.6 (with VASP's single points, to correct its pressure), 6 runs (97 to 102 atoms): 2,615 to 5,294 s each on 16 vCPUs (AMD EPYC, Intel Xeon).", "r²SCAN+rVV10 relaxation in VASP, 6 runs (97 to 102 atoms): 673 to 1,543 s each on 16 vCPUs (AMD EPYC, Intel Xeon).", "r²SCAN response to a field in VASP, 4 runs (97 to 102 atoms): 2,315 to 3,463 s each on 16 vCPUs (AMD EPYC, Intel Xeon).", "r²SCAN+rVV10 force constants in VASP, 4 runs (97 to 102 atoms): 1,252 to 2,163 s each on 16 vCPUs (AMD EPYC, Intel Xeon).", "r²SCAN+rVV10 elastic constants in VASP, 6 runs (97 to 102 atoms): 2,201 to 10,892 s each on 16 vCPUs (AMD EPYC, Intel Xeon).", "HSE06 levels in VASP, 4 runs (97 to 102 atoms): 237 to 428 s each on 16 vCPUs (AMD EPYC, Intel Xeon).", "r²SCAN optical spectrum in VASP, 4 runs (97 to 102 atoms): 1,412 to 4,428 s each on 16 vCPUs (AMD EPYC, Intel Xeon)."]}